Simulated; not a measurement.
{"material": "amorphous Sn₁₃Sb₆Ge₅Se₇₆", "nominal_atomic_percent": {"Ge": 5.0, "Sb": 6.0, "Se": 76.0, "Sn": 13.0}, "how_its_cells_were_made": "A learned potential (a NEP) cooled 6 melts of about 100 atoms (starting temperature 1200 K) at 0.7 K/ps, under 0.3 GPa, and another, PET-MAD, annealed them. VASP, in r²SCAN+rVV10 without spin, then relaxed each glass's atoms and volume at 0 K. The melts were cooled under a load, which was chosen to bring six trial glasses near their measured densities. So fast a quench leaves more disorder than a real glass has, and the composition may really crystallise or unmix.", "cell": "Number 2 of 6. One cell's values scatter about the glass's.", "atoms_in_the_cell": {"Ge": 5, "Sb": 6, "Se": 76, "Sn": 13}, "structure": {"method": "A learned potential's quench, last relaxed in r²SCAN+rVV10 by our DFT code.", "cubic_cell_side_angstrom": 14.431, "positions_angstrom": {"Ge": [[12.87, 8.74, 10.77], [8.73, 0.35, 11.48], [13.28, 6.74, 13.75], [5.62, 0.16, 9.86], [8.93, 12.75, 3.62]], "Sb": [[6.94, 5.4, 5.58], [4.87, 13.13, 6.34], [7.04, 10.94, 0.98], [1.48, 11.15, 0.52], [5.69, 11.05, 10.65], [3.44, 9.12, 3.9]], "Se": [[2.31, 13.23, 3.75], [0.56, 3.73, 6.58], [5.21, 2.37, 9.19], [11.45, 5.54, 6.22], [10.4, 12.45, 0.28], [12.33, 4.52, 13.77], [13.73, 2.86, 9.9], [13.2, 6.82, 9.43], [1.99, 1.05, 2.73], [8.7, 9.31, 2.97], [12.49, 0.55, 1.59], [2.96, 3.11, 11.63], [11.2, 12.12, 3.18], [12.82, 13.55, 9.88], [9.34, 2.06, 2.32], [9.33, 1.74, 9.65], [10.22, 1.09, 13.25], [8.2, 3.26, 6.48], [13.43, 13.74, 13.07], [12.36, 11.69, 13.47], [4.36, 6.18, 12.46], [6.35, 8.17, 0.59], [3.44, 12.2, 2.01], [3.91, 12.98, 10.22], [4.58, 4.35, 5.75], [12.99, 1.3, 3.7], [0.1, 10.71, 2.67], [13.71, 5.5, 5.6], [1.96, 0.51, 8.68], [5.65, 0.55, 4.73], [3.61, 1.25, 1.1], [0.15, 14.27, 0.64], [7.75, 8.48, 11.67], [1.01, 4.07, 8.84], [9.09, 0.21, 4.99], [12.75, 9.37, 1.92], [8.81, 2.53, 0.04], [9.78, 5.31, 10.3], [9.79, 6.63, 0.33], [11.78, 8.32, 12.83], [9.29, 12.64, 10.71], [14.28, 3.33, 14.23], [13.02, 9.32, 6.11], [6.88, 13.7, 8.05], [5.46, 8.09, 5.23], [8.02, 4.47, 11.63], [6.82, 5.06, 2.94], [1.62, 1.3, 12.17], [7.84, 13.49, 1.65], [5.12, 11.53, 13.79], [0.54, 4.18, 1.97], [7.87, 10.81, 4.59], [6.48, 0.43, 12.11], [14.09, 13.11, 6.2], [10.52, 12.14, 6.98], [10.82, 3.75, 3.02], [2.72, 4.91, 1.4], [5.97, 6.05, 8.79], [3.09, 0.63, 6.65], [11.32, 10.0, 9.56], [3.8, 9.37, 11.06], [0.69, 6.75, 12.27], [9.08, 10.81, 13.68], [2.34, 7.27, 8.3], [0.26, 10.2, 11.21], [1.66, 7.25, 4.22], [2.33, 8.7, 0.6], [5.6, 4.83, 13.98], [13.51, 7.16, 1.67], [2.43, 10.56, 5.86], [9.02, 8.24, 7.38], [3.07, 0.0, 13.58], [10.08, 7.68, 4.12], [5.89, 10.26, 8.14], [11.68, 1.5, 6.99], [0.86, 10.74, 9.02]], "Sn": [[4.74, 8.03, 7.7], [11.69, 13.93, 5.18], [8.18, 7.14, 9.51], [11.55, 7.75, 7.67], [2.15, 4.92, 13.3], [4.39, 8.92, 13.53], [13.88, 0.79, 8.16], [10.47, 14.04, 8.81], [5.84, 2.31, 6.66], [7.65, 6.44, 13.35], [9.21, 5.73, 2.66], [1.08, 8.44, 6.39], [12.98, 11.5, 8.01]]}}, "density": {"method": "The volume that VASP's r²SCAN+rVV10 gave after the learned potential's quench.", "known_error": "It was about 4% under the measured density in 32 chalcogenide glasses and films.", "g_per_cm3": 4.77}, "thermal_conductivity": {"method": "Calculated by the harmonic theory of Allen and Feldman, in r²SCAN+rVV10 without spin, by our plane-wave PAW DFT code. That relaxed the cell's atoms again at its volume, to 0.003 eV/Å, and found its force constants by perturbation theory, at 300 eV and Γ. They were interpolated to 4×4×4 wavevectors. The long-ranged forces of the Born charges are left out in this cell, where the filled and empty levels at that k-point, which may be a defect's, lie within 0.5 eV, and the levels there are smeared by 0.05 eV. A mode's diffusivity sums its couplings to the others by the heat flux, and we gave that sum's delta function a Gaussian's standard deviation of 0.36 meV, which is four spacings of the lower half of the modes. The modes have Bose–Einstein statistics, and the structure is frozen at every temperature. Anharmonicity, the long free paths of sound waves, any electrons' heat and a film's interfaces are left out.", "known_error": "It usually reads low, and it failed its check on changes. For about 35 chalcogenide glasses and films at room temperature, it gave a median of about 0.75 of the measured value, and 0.6 to 1.15 for eight in ten. Most bulk selenides read about 0.7, as did Ge₂Sb₂Te₅, the best-measured film, while one laboratory's films and two Te-rich glasses mostly read high. It followed the changes among bulk Ge–Ga–Se glasses, but among like tellurides it did worse than assuming none. Other temperatures are unchecked, and many such glasses soften or crystallise below 600 K.", "at_300_k_w_per_m_k": 0.135, "along_x_y_and_z_at_300_k_w_per_m_k": [0.127, 0.146, 0.132], "by_temperature_w_per_m_k": {"100 K": 0.125, "150 K": 0.131, "200 K": 0.133, "250 K": 0.134, "300 K": 0.135, "400 K": 0.136, "500 K": 0.136, "600 K": 0.136}}, "run_times": ["r²SCAN+rVV10 relaxation, perturbation theory and Allen–Feldman sums in our DFT code (100 atoms): 1,111 s on 16 vCPUs (AMD EPYC)."]}